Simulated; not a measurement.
{"formula": "Zn2TaN3", "space_group": "Cmc2_1", "property": "point defect", "of": {"defect": "Zn vacancy"}, "method": {"name": "HSE06 supercell at one k-point, with the atoms held where r²SCAN left them after a search in PBEsol, and corrected for its size", "program": "VASP 6.6.1, with our DFT code for the band gap and the permittivities, and pydefect 0.10.1 for the correction", "known_error": "This sort of defect wasn't checked systematically, but donors' levels deeper than 0.1 eV were 0.3 eV from measured ones on average, and anion vacancies' 0.5 eV; it binds localised holes less deeply than our study in r²SCAN, by up to 2 eV in the widest gaps."}, "notes": ["Charges from +4 to −2 were calculated, in a supercell of 72 atoms whose images lie 9.8 Å apart. There, at one mean-value k-point, away from Γ, VASP relaxed 49 defect structures with PBEsol, and then, with r²SCAN, the best at each charge that the defect held. A relaxation stops, often at its first step in the second functional, once it is predicted to gain under 4 meV more in the first or 8 meV in the second, and that gain is counted. One that runs out of steps may have up to 50 meV left. The size correction (after Kumagai and Oba) uses a static permittivity of 11.3 to 12.6 by axis.", "At a charge of 0 or above, the vacancy's holes can bond the anions around it in many ways. So further starting structures brought those anions together, or moved one towards the empty site. The most promising new structures, if any, were also relaxed in r²SCAN, and count where it finds them clearly lower. A still lower one isn't ruled out.", "Only the nearest neighbours are listed, so longer bonds may be left out.", "The remaining notes are on the crystal's structure and ground state.", "The gap in r²SCAN is typically 20 to 30% too narrow, by our tests."], "caution": "Some of these results are doubtful; see the notes after them.", "values": {"host_band_gap_eV": 3.5, "stable_charges": null, "transition_levels": [{"charges": "+2/-1", "above_valence_band_eV": null, "below_conduction_band_eV": null}, {"charges": "-1/-2", "above_valence_band_eV": 1.14, "below_conduction_band_eV": 2.36}]}, "structure": {"cell": {"a": 9.798, "b": 5.733, "c": 5.376}, "sites": [["Zn", "8b", 0.1721, 0.1616, 0], ["Ta", "4a", 0, 0.3298, 0.4902], ["N", "4a", 0, 0.3462, 0.8588], ["N", "8b", 0.1596, 0.1699, 0.3776]], "relaxed_in": "r²SCAN", "starting_structure": "a calculated one from the Materials Project"}, "ground_state": {"method": "r²SCAN", "program": "our DFT code", "energy_above_hull_meV_per_atom": 0, "magnetic_order": "none"}, "notes_on_the_results": {"notes": ["VASP then ran HSE06 on five of the defect's structures and on the perfect cell, with the atoms held. Those are the states that were stable in r²SCAN or might become so. The valence-band top is the perfect cell's highest level, moved by r²SCAN's step from its k-point to the true top, and the gap of 3.5 eV is HSE06's by our DFT code. These values leave out spin–orbit coupling, which narrows the ground state's gap by 0.04 eV.", "The study in r²SCAN has these doubts. The closed shell at a charge of 0 came out unstable beside a stable open one, from whose structure it wasn't started. So a lower form or spin of it may have been missed, and its energy and levels aren't settled. With the Fermi level at the valence-band top, Ta on Zn's site and a distant vacancy of Ta together may cost less, so there this vacancy may turn into such a pair. With the Fermi level at the valence-band top, N on Zn's site and a distant vacancy of N together cost 2.5 eV less, so there this vacancy may turn into such a pair. The hybrid ran only on its structures, so a level beside a charge of 0 isn't settled here either.", "A hybrid can put a charge's structures and spins in another order than r²SCAN does, and tends to favour bonds between anions. So any other one that r²SCAN had relaxed was to be repeated too, if by r²SCAN's differences of energy it would come within 0.2 eV of being stable in HSE06, within 0.5 eV at a charge that HSE06 hadn't yet run, or within 0.8 eV where it has more such bonds than r²SCAN's choice. That added four runs, at a charge of +2 and +1. By those, the charge of +2 comes out stable too. Four further states at a charge of +4 and +3 were left out, since r²SCAN holds their carriers only loosely. One of them is probably stable all the same.", "As the Fermi level rises through the gap, the defect's charge seems to go from +2 to −1, then −2. (+2/−1) isn't settled, and came out 0.93 eV above the valence-band top and 2.56 eV below the conduction-band bottom. It takes more than one electron at once (negative U), and there the charge +1 lies 0.20 eV higher and 0 lies 0.53 eV higher. (−1/−2) lies 1.14 eV above the valence-band top and 2.36 eV below the conduction-band bottom.", "Counting from the valence-band top, the study from r²SCAN's energies, in the same gap, has (+1/−1) at 0.80 eV; (−1/−2) at 1.09 eV. That study's energy at a charge of −1 isn't plain r²SCAN's, whose self-interaction tends to spread a carrier. The trapped hole's energy is taken from its orbital, as calculated in the same structure without that carrier. Not all of that study's levels are settled.", "At a charge of −2, its 4 nearest N (at first 2.01 to 2.13 Å away) move about 0.2 Å outwards. At a charge of −1, with one unpaired electron and 57% of the atoms' spin on one N, its 4 nearest N (at first 2.01 to 2.13 Å away) move about 0.2 Å outwards. At a charge of +2, one N atom nearby moves 2.0 Å, into the empty site, and then has 2 N at 1.44 Å.", "At a charge of +1, HSE06 leaves a force of 1.0 eV/Å, net of any in the perfect cell, on an atom of a localised state that misses being stable by 0.20 eV, so that state might gain up to some tenths of an eV by relaxing. With self-interaction taken out, the study in r²SCAN traps a hole 1.09 eV from the valence-band top, at a charge of −1. Methods can differ by half an eV or more on such a carrier, even on one structure.", "HSE06 often makes so wide a gap too narrow, by a few tenths of an eV or, in the widest, by over 2 eV, so levels may lie further from one edge or both than is given, and one just inside the true gap may be missed."]}, "run_times": {"this_property": ["Our DFT code, r²SCAN single point (12 atoms, 72 k-points): 10 s on 4 vCPUs (AMD EPYC).", "Our DFT code, HSE06 single point with band energies (12 atoms, 64 k-points, bands at 2 k-points): 38 s on 16 vCPUs (AMD EPYC).", "Our DFT code, r²SCAN single point with band energies (12 atoms, 126 k-points, bands at 4 k-points): 13 s on 4 vCPUs (AMD EPYC).", "Our DFT code, r²SCAN DFPT Γ-point phonons, permittivity and Born charges with their ground state (12 atoms, 90 k-points, further k-points of its own for the field's response): 39 s on 16 vCPUs (Intel Xeon).", "pydefect, finite-size charge corrections, 62 runs: 2 to 4 s each on 4 vCPUs (AMD EPYC), summing to 2.9 min.", "Its runs, timed or not, include those on the perfect crystal, and the semilocal search for the defect's structures."]}}